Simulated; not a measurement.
{"formula": "Li4(O2)3", "space_group": "Cc", "property": "electric field gradients and quadrupole couplings", "method": {"name": "r²SCAN", "program": "dft", "known_error": "In our tests on 74 crystals, none a known magnet or with a U, 83 quadrupole couplings lay typically 10% from the measured ones, but small ones can be far off, and in four salts with nearly degenerate d orbitals Fe's Mössbauer splittings were mostly 1.6 to 3 times too large."}, "notes": ["The gradients are for atoms at rest. Vzz is the tensor's principal value of largest size. A coupling is the size of eQVzz/h, for the isotope's tabulated quadrupole moment Q (Stone, IAEA, INDC(NDS)-0833, 2021). A site's number counts its element's sites in the structure's order.", "The gradients are those of the magnetic state, whose order, uneven filling of the orbitals or slight distortion can give a site a gradient or an asymmetry that the structure's symmetry forbids. Where it makes a site's atoms differ, the largest is given. An NQR line leaves out the hyperfine field of that order, which would split it.", "The remaining notes are on the crystal's structure and ground state.", "r²SCAN can give a metal moments that are too large, or that the real one lacks, and can choose the wrong order."], "caution": "Some of these results are doubtful; see the notes after them.", "values": {"sites": {"Li1": {"Vzz_1e21_V_per_m2": 0.12, "asymmetry": 0.86, "Vzz_axis": "at 89° to its shortest bond (to O)", "isotope": "7Li", "quadrupole_coupling_size_MHz": 0.113, "highest_NQR_line_MHz": 0.063}, "Li2": {"Vzz_1e21_V_per_m2": 0.14, "asymmetry": 0.83, "Vzz_axis": "towards a neighbouring O", "isotope": "7Li", "quadrupole_coupling_size_MHz": 0.133, "highest_NQR_line_MHz": 0.074}, "Li3": {"Vzz_1e21_V_per_m2": 0.12, "asymmetry": 0.89, "Vzz_axis": "at 88° to its shortest bond (to O)", "isotope": "7Li", "quadrupole_coupling_size_MHz": 0.117, "highest_NQR_line_MHz": 0.066}, "Li4": {"Vzz_1e21_V_per_m2": 0.14, "asymmetry": 0.89, "Vzz_axis": "at 73° to its shortest bond (to O)", "isotope": "7Li", "quadrupole_coupling_size_MHz": 0.134, "highest_NQR_line_MHz": 0.075}, "O1": {"Vzz_1e21_V_per_m2": 27.1, "asymmetry": 0.22, "isotope": "17O", "quadrupole_coupling_size_MHz": 16.8, "highest_NQR_line_MHz": 4.99}, "O2": {"Vzz_1e21_V_per_m2": 27.3, "asymmetry": 0.2, "isotope": "17O", "quadrupole_coupling_size_MHz": 16.9, "highest_NQR_line_MHz": 5.03}, "O3": {"Vzz_1e21_V_per_m2": 22.2, "asymmetry": 0.68, "isotope": "17O", "quadrupole_coupling_size_MHz": 13.8, "highest_NQR_line_MHz": 3.84}, "O4": {"Vzz_1e21_V_per_m2": 27.3, "asymmetry": 0.11, "isotope": "17O", "quadrupole_coupling_size_MHz": 16.9, "highest_NQR_line_MHz": 5.06}, "O5": {"Vzz_1e21_V_per_m2": 26.6, "asymmetry": 0.25, "isotope": "17O", "quadrupole_coupling_size_MHz": 16.5, "highest_NQR_line_MHz": 4.88}, "O6": {"Vzz_1e21_V_per_m2": 22.3, "asymmetry": 0.64, "isotope": "17O", "quadrupole_coupling_size_MHz": 13.8, "highest_NQR_line_MHz": 3.87}}}, "structure": {"cell": {"a": 8.339, "b": 10.531, "c": 5.375, "beta": 128.39}, "sites": [["Li", "4a", 0, 0.0279, 0], ["Li", "4a", 0.0409, 0.2617, 0.1737], ["Li", "4a", 0.0847, 0.4704, 0.6419], ["Li", "4a", 0.2998, 0.2453, 0.9212], ["O", "4a", 0.0451, 0.3203, 0.8355], ["O", "4a", 0.0468, 0.1847, 0.8305], ["O", "4a", 0.1916, 0.0753, 0.4739], ["O", "4a", 0.2925, 0.3232, 0.5781], ["O", "4a", 0.2926, 0.4576, 0.5721], ["O", "4a", 0.3916, 0.0773, 0.6802]], "relaxed_in": "r²SCAN", "starting_structure": "a guess, made by putting other elements into another crystal's structure, and relaxing or resizing it with learned potentials"}, "ground_state": {"method": "r²SCAN", "program": "dft", "energy_above_hull_meV_per_atom": 90, "magnetic_order": "ferromagnetic"}, "notes_on_the_results": {"notes": ["At O1, O2, O3, O4, O5 and O6, a coarser mesh of k-points may change the gradient by up to a quarter, or by 0.04 × 10²¹ V/m² where it is small.", "Where the asymmetry is near 1, Vzz's sign and axis say little.", "The remaining notes are on the crystal's structure and ground state.", "The crystal's relaxation began in space group I-43d with 20 atoms in the primitive cell, and didn't keep that symmetry.", "The crystal's O₂ or O₃ groups have unpaired electrons, which r²SCAN spreads into a band. The superoxides of K, Rb and Cs are really insulators (Kováčik et al., 2012, arXiv:1206.1423), and this crystal may well be one too."]}, "run_times": {"this_property": ["r²SCAN single point with electric field gradients, 2 runs (40 atoms, spin-polarised): 94 s (144 k-points) and 2.5 min (288 k-points) on 16 vCPUs (AMD EPYC)."]}}